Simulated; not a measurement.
{"material": "amorphous Nb₀.₉Dy₀.₁O₁.₇₅N₀.₄₄ on 4H-SiC", "family": "amorphous insulators on GaN and silicon carbide", "design": {"channel": "4H-SiC", "host": "Nb", "guest": "Dy", "share": 0.1, "nitrogen": 0.2}, "what": "one cell of amorphous Nb₀.₉Dy₀.₁O₁.₇₅N₀.₄₄", "formula": "Dy3Nb29N14O56", "method": "Quenched from the melt with the learned potential PET-MAD, which also gave the vibrations, and relaxed with its cell in r²SCAN (our DFT code). The gap with vibrations is from one snapshot, so its difference from the gap at rest is noisy. A gap is at Γ. It passes over one filled level for every 20 anions, and up to as many empty ones that are spread over fewer than ten atoms. The optical permittivity is from r²SCAN in VASP.", "check_against_measurements": {"summary": "Barriers for holes were compared with 18 photoemission values from three groups, mostly of simple oxides on GaN. A change of insulator within one group's values was 0.63 eV off, against 1.03 eV for predicting no change, but among the metal oxides alone it was hardly better than predicting no change. Barriers for electrons failed the same check (1.6 eV off, no better than no change), and oxynitrides, the interface's own dipole and the other properties are unchecked.", "properties": {"barrier for holes": {"bar": "missed, with an error in a change of 0.63 eV, where 0.5 was allowed and predicting no change gives 1.03", "least_change_taken_as_resolved": "0.65 eV"}}, "failed": {"barrier for electrons": "an error in a change of 1.63 eV, against a bar of 0.50 and 1.60 for predicting no change"}}, "known_limit": "Against 12 measured cases on GaN and SiC, ten of this method's conduction edges were within about 0.8 eV, as often high as low. MgO's was about 3 eV too low, and that of an oxide of Al and Ti 1.5 eV too high. So a change in the barrier for electrons between insulators was no better than predicting none. Where our DFT code holds a lanthanide's 4f shell in the core, it uses pslibrary's PAW files with an added f projector. That projector was set by agreement with VASP, so a repeat in VASP isn't wholly independent.", "caveats": ["The learned potential treated Dy as Y. DFT has Dy with its 4f shell in the core, so the edges leave out any 4f levels.", "By our own rule, a cell is partly crystallised if its cations' strongest Bragg peak is over half a perfect crystal's. Glassy ones have 0.15 to 0.4 of it, and some lie between.", "The hybrid's gaps of these glasses can miss those of real films by about 2 eV either way. Silica's is 9.9 eV against a measured 8.9 (Afanas'ev and Stesmans, 2000), and MgO's barriers on GaN are 2.3 eV for holes and 0.1 for electrons, against a measured 1.2 and 2.8 (Supardan and colleagues, 2019)."], "quench_ps": 14.4, "partly_crystallised": false, "gap_ev": {"r2scan": 2.973, "hse06": 3.806, "dielectric_dependent_pbe0": 4.129, "dielectric_dependent_pbe0_with_vibrations": 3.854}, "cations": {"Dy": {"anions_around": 7.0, "median_bond_angstrom": 2.325}, "Nb": {"anions_around": 5.0, "median_bond_angstrom": 1.935}}, "largest_force_left_ev_angstrom": 0.043, "structure_from_learned_potential": {"lattice_angstrom": [[11.702, 0.0, 0.0], [0.0, 11.702, 0.0], [0.0, 0.0, 11.702]], "sites_fractional": [["O", 0.5294, 0.2395, 0.5281], ["Nb", 0.3057, 0.2985, 0.9956], ["Nb", 0.2903, 0.7058, 0.7725], ["O", 0.8467, 0.1315, 0.5647], ["Nb", 0.5741, 0.315, 0.0909], ["O", 0.9996, 0.1319, 0.1906], ["O", 0.9855, 0.3462, 0.6743], ["Nb", 0.0388, 0.0268, 0.8377], ["O", 0.096, 0.0832, 0.6916], ["O", 0.3588, 0.1734, 0.9093], ["Nb", 0.1987, 0.9263, 0.3825], ["O", 0.8177, 0.3009, 0.8631], ["O", 0.6173, 0.8466, 0.7346], ["O", 0.718, 0.3804, 0.122], ["O", 0.455, 0.3867, 0.979], ["Nb", 0.8282, 0.9636, 0.4935], ["O", 0.3098, 0.8465, 0.8068], ["N", 0.7818, 0.8312, 0.4081], ["Nb", 0.4383, 0.729, 0.3008], ["N", 0.5973, 0.2013, 0.9596], ["O", 0.6635, 0.6883, 0.5836], ["Nb", 0.5183, 0.0678, 0.5352], ["O", 0.8466, 0.5665, 0.7445], ["O", 0.1483, 0.8014, 0.4722], ["N", 0.0142, 0.4909, 0.9032], ["O", 0.1669, 0.5196, 0.5137], ["O", 0.2599, 0.4572, 0.1069], ["O", 0.0775, 0.5964, 0.1182], ["O", 0.4078, 0.696, 0.6469], ["O", 0.981, 0.9625, 0.421], ["Nb", 0.9429, 0.9912, 0.259], ["Nb", 0.1441, 0.5319, 0.984], ["Nb", 0.8229, 0.7831, 0.036], ["N", 0.6664, 0.7828, 0.0603], ["O", 0.8964, 0.8873, 0.1422], ["O", 0.5231, 0.4618, 0.1861], ["O", 0.8595, 0.6324, 0.0735], ["Nb", 0.5158, 0.4958, 0.8565], ["O", 0.449, 0.93, 0.5819], ["Nb", 0.7061, 0.6927, 0.4124], ["O", 0.1735, 0.6631, 0.8993], ["O", 0.0508, 0.8771, 0.8099], ["N", 0.8394, 0.7964, 0.8742], ["O", 0.2316, 0.4034, 0.9012], ["O", 0.3981, 0.6021, 0.8573], ["Nb", 0.3133, 0.4878, 0.4568], ["Nb", 0.4343, 0.3022, 0.6369], ["O", 0.3389, 0.8556, 0.347], ["O", 0.5405, 0.7757, 0.4427], ["Nb", 0.5041, 0.1032, 0.8623], ["Nb", 0.0812, 0.6615, 0.5093], ["O", 0.1847, 0.2352, 0.0834], ["Nb", 0.7651, 0.1578, 0.9172], ["Nb", 0.3677, 0.424, 0.2196], ["N", 0.3614, 0.5843, 0.3323], ["Nb", 0.1569, 0.1636, 0.567], ["O", 0.8339, 0.3114, 0.3996], ["O", 0.6, 0.5287, 0.7229], ["Nb", 0.7415, 0.5312, 0.6385], ["O", 0.6057, 0.2064, 0.2115], ["N", 0.4085, 0.2698, 0.1509], ["N", 0.4285, 0.7583, 0.143], ["N", 0.119, 0.9552, 0.2422], ["N", 0.5402, 0.9829, 0.1703], ["Nb", 0.8819, 0.2793, 0.5418], ["Nb", 0.9718, 0.347, 0.8302], ["O", 0.3101, 0.0655, 0.1765], ["O", 0.4719, 0.1243, 0.6979], ["Dy", 0.8267, 0.2518, 0.2244], ["O", 0.4948, 0.3406, 0.7754], ["Nb", 0.5297, 0.7884, 0.6105], ["Nb", 0.4633, 0.1097, 0.2273], ["O", 0.4813, 0.9629, 0.932], ["Dy", 0.6726, 0.5765, 0.1378], ["Nb", 0.77, 0.9108, 0.7765], ["Nb", 0.9505, 0.5686, 0.2224], ["O", 0.5949, 0.6655, 0.2838], ["O", 0.0448, 0.2405, 0.4885], ["N", 0.8462, 0.8991, 0.6392], ["O", 0.9565, 0.683, 0.5922], ["Nb", 0.1532, 0.0797, 0.1293], ["O", 0.6215, 0.5368, 0.9596], ["N", 0.8769, 0.0397, 0.8509], ["Nb", 0.5225, 0.8653, 0.0663], ["N", 0.2237, 0.0602, 0.4678], ["N", 0.311, 0.3628, 0.3621], ["O", 0.8082, 0.1453, 0.0624], ["O", 0.2776, 0.26, 0.626], ["Dy", 0.9919, 0.6885, 0.7817], ["O", 0.1599, 0.6816, 0.6747], ["O", 0.8023, 0.6195, 0.2772], ["O", 0.6651, 0.0512, 0.8171], ["O", 0.7817, 0.5592, 0.482], ["O", 0.7651, 0.3714, 0.6201], ["O", 0.6607, 0.0168, 0.5185], ["O", 0.8194, 0.0714, 0.3168], ["O", 0.4182, 0.4521, 0.5769], ["O", 0.9389, 0.4177, 0.2138], ["O", 0.0451, 0.2197, 0.8772], ["O", 0.1191, 0.0192, 0.9884], ["O", 0.0256, 0.6204, 0.3586], ["O", 0.4577, 0.081, 0.385]]}, "structure_after_r2scan": {"lattice_angstrom": [[11.786, 0.197, -0.158], [0.197, 11.424, 0.015], [-0.158, 0.015, 11.809]], "sites_fractional": [["O", 0.5362, 0.2422, 0.5314], ["Nb", 0.307, 0.3025, 0.9943], ["Nb", 0.2851, 0.7157, 0.7732], ["O", 0.8569, 0.124, 0.5576], ["Nb", 0.5751, 0.3123, 0.0933], ["O", 0.0016, 0.1335, 0.1877], ["O", 0.9775, 0.3502, 0.6694], ["Nb", 0.0381, 0.0301, 0.8349], ["O", 0.098, 0.0921, 0.6957], ["O", 0.3604, 0.177, 0.9047], ["Nb", 0.1903, 0.9206, 0.3888], ["O", 0.8059, 0.3139, 0.8661], ["O", 0.6197, 0.849, 0.7307], ["O", 0.717, 0.3788, 0.1273], ["O", 0.4541, 0.3914, 0.9816], ["Nb", 0.8348, 0.9548, 0.4909], ["O", 0.292, 0.8631, 0.7958], ["N", 0.7817, 0.8227, 0.4105], ["Nb", 0.4378, 0.7321, 0.3008], ["N", 0.597, 0.2032, 0.9586], ["O", 0.6641, 0.683, 0.5854], ["Nb", 0.5258, 0.0701, 0.5325], ["O", 0.8492, 0.5477, 0.7471], ["O", 0.1557, 0.7868, 0.4769], ["N", 0.0183, 0.5018, 0.8981], ["O", 0.1719, 0.5081, 0.5134], ["O", 0.2601, 0.4657, 0.1075], ["O", 0.0695, 0.6023, 0.1188], ["O", 0.4052, 0.7037, 0.6532], ["O", 0.9872, 0.9415, 0.4133], ["Nb", 0.9514, 0.9852, 0.2548], ["Nb", 0.1434, 0.5435, 0.9864], ["Nb", 0.8218, 0.7782, 0.0351], ["N", 0.6667, 0.7832, 0.0613], ["O", 0.8993, 0.8794, 0.1409], ["O", 0.5231, 0.4629, 0.1869], ["O", 0.8527, 0.6233, 0.0764], ["Nb", 0.5143, 0.5013, 0.8615], ["O", 0.4523, 0.936, 0.5813], ["Nb", 0.704, 0.6846, 0.4163], ["O", 0.1746, 0.6758, 0.9025], ["O", 0.0459, 0.8777, 0.8048], ["N", 0.8384, 0.7926, 0.8743], ["O", 0.2335, 0.4142, 0.9028], ["O", 0.401, 0.6176, 0.8633], ["Nb", 0.318, 0.4878, 0.4527], ["Nb", 0.4372, 0.3047, 0.6376], ["O", 0.3334, 0.8561, 0.3496], ["O", 0.5387, 0.7737, 0.4455], ["Nb", 0.5061, 0.1031, 0.8612], ["Nb", 0.0807, 0.6506, 0.5114], ["O", 0.1847, 0.2401, 0.0769], ["Nb", 0.766, 0.1632, 0.916], ["Nb", 0.3704, 0.4271, 0.2187], ["N", 0.3608, 0.5871, 0.3294], ["Nb", 0.1568, 0.1697, 0.5709], ["O", 0.8294, 0.3142, 0.3978], ["O", 0.6005, 0.5303, 0.7307], ["Nb", 0.7369, 0.5232, 0.6433], ["O", 0.6037, 0.203, 0.213], ["N", 0.4079, 0.27, 0.147], ["N", 0.4303, 0.756, 0.1422], ["N", 0.1234, 0.9558, 0.2407], ["N", 0.5392, 0.9799, 0.1772], ["Nb", 0.879, 0.2782, 0.5387], ["Nb", 0.9551, 0.3624, 0.8235], ["O", 0.3096, 0.0659, 0.1745], ["O", 0.478, 0.1273, 0.6974], ["Dy", 0.8353, 0.2516, 0.2236], ["O", 0.4866, 0.3472, 0.7787], ["Nb", 0.5288, 0.7876, 0.6127], ["Nb", 0.4593, 0.1106, 0.2298], ["O", 0.4815, 0.9594, 0.931], ["Dy", 0.6703, 0.5771, 0.1417], ["Nb", 0.7737, 0.9114, 0.774], ["Nb", 0.9506, 0.5648, 0.2242], ["O", 0.594, 0.6603, 0.2897], ["O", 0.0435, 0.2455, 0.488], ["N", 0.8488, 0.8915, 0.6381], ["O", 0.9564, 0.6673, 0.593], ["Nb", 0.1533, 0.0841, 0.1255], ["O", 0.6219, 0.5364, 0.9638], ["N", 0.8757, 0.0454, 0.843], ["Nb", 0.5211, 0.8654, 0.0681], ["N", 0.2152, 0.0559, 0.4746], ["N", 0.3221, 0.3602, 0.3602], ["O", 0.809, 0.1444, 0.0604], ["O", 0.2827, 0.2656, 0.6179], ["Dy", 0.9908, 0.6845, 0.778], ["O", 0.1591, 0.6735, 0.6775], ["O", 0.8029, 0.6109, 0.2809], ["O", 0.6663, 0.0508, 0.8206], ["O", 0.7783, 0.5461, 0.4874], ["O", 0.7547, 0.3594, 0.6199], ["O", 0.6674, 0.0143, 0.5136], ["O", 0.8306, 0.0709, 0.314], ["O", 0.4282, 0.457, 0.5717], ["O", 0.949, 0.4098, 0.2145], ["O", 0.0306, 0.233, 0.8745], ["O", 0.1182, 0.0215, 0.9853], ["O", 0.0253, 0.6161, 0.3599], ["O", 0.4555, 0.0855, 0.387]]}, "run_times": ["r²SCAN and HSE06 on the channel's crystal in our DFT code (8 atoms): 8 s on 16 vCPUs (Intel Xeon).", "melt, quench and vibrations of the glass with PET-MAD, 6 runs (102 atoms): 1,479 to 1,631 s each on 4 vCPUs (AMD EPYC).", "r²SCAN relaxation of the glass in our DFT code, 6 runs (102 atoms): 227 to 1,073 s each on 16 vCPUs (AMD EPYC, Intel Xeon).", "levels of the glass in our DFT code, once with HSE06 and twice with dielectric-dependent PBE0, 6 runs (102 atoms): 293 to 530 s each on 16 vCPUs (AMD EPYC, Intel Xeon).", "melt and quench of the insulator on the channel with PET-MAD, 10 runs (274 atoms): 668 to 3,452 s each on 16 vCPUs (AMD EPYC, Intel Xeon).", "r²SCAN relaxation of the stack in our DFT code, 10 runs (370 atoms): 207 to 444 s each on 16 vCPUs (AMD EPYC, Intel Xeon)."]}